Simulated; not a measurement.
{"formula": "LaGaO3", "space_group": "Pnma", "property": "self-trapping of a carrier as a small polaron", "of": {"carrier": "electron"}, "method": {"name": "r²SCAN supercell at one k-point, searched from several distortions in PBEsol, with the carrier's self-interaction avoided by taking its energy from an orbital of the distorted, neutral cell and its forces from a run with a twentieth of it, and corrected for the cell's size", "program": "VASP 6.6.1, with our DFT code for the permittivities, and pydefect 0.10.1 for the correction", "known_error": "In 34 cases in oxides and halides, of which only three were free holes, it agreed with measurement on whether a carrier traps itself."}, "notes": ["A starting distortion around a single atom was calculated for La and Ga, and for no other element.", "The remaining notes are on the crystal's structure and ground state.", "The gap in r²SCAN is typically 20 to 30% too narrow, by our tests."], "structure": {"cell": {"a": 5.501, "b": 7.782, "c": 5.523}, "sites": [["La", "4c", 0.0203, 0.25, 0.4947], ["Ga", "4a", 0, 0, 0], ["O", "4c", -0.0086, 0.25, 0.9307], ["O", "8d", 0.2262, 0.5371, 0.7267]], "relaxed_in": "r²SCAN", "starting_structure": "a measured one from the Crystallography Open Database"}, "values": {"trapping_energy_eV": 0.0}, "ground_state": {"method": "r²SCAN", "program": "our DFT code", "energy_above_hull_meV_per_atom": 0, "magnetic_order": "none"}, "notes_on_the_results": {"notes": ["The supercell has 80 atoms, and its images lie 11.0 Å apart. In that cell, at one mean-value k-point, away from Γ, VASP relaxed three starting distortions with PBEsol, in which none bound the electron, and then the likeliest that hadn't stayed localised with r²SCAN. In r²SCAN, at that k-point, the undistorted cell's lowest empty orbital is 57% on Ga, 27% on O and 16% on La, counting only what lies within spheres about the atoms, which would miss much of it if it is s-like.", "No self-trapped electron was found. Held on a single La (one with 12 O neighbours), it costs 0.6 eV more than a free one in PBEsol. From the likeliest other starting structure it spread too far to count as localised in both functionals, even when the forces that it exerts on the atoms were artificially increased. So the trapping energy is given as 0. A large polaron, wider than the cell, isn't ruled out."]}, "run_times": {"this_property": ["Our DFT code, r²SCAN single point (20 atoms, 36 k-points): 8 s on 4 vCPUs (AMD EPYC).", "Our DFT code, r²SCAN DFPT Γ-point phonons, permittivity and Born charges with their ground state (20 atoms, 36 k-points, further k-points of its own for the field's response): 46 s on 16 vCPUs (AMD EPYC).", "pydefect, finite-size charge corrections, 4 runs: 2 to 5 s each on 4 vCPUs, summing to 11 s."]}}